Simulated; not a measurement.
{"formula": "PbPdTeO6", "space_group": "P-31c", "property": "Bader charges", "method": {"name": "r²SCAN, with Bader's analysis of the density", "program": "our DFT code", "known_error": "In our tests on over 100 crystals, our DFT code's and VASP's mean charges of an element differed by 0.01 e in the median, and by about 0.3 e at most, in perchlorates, where our DFT code's match a calculation with all the electrons."}, "notes": ["A Bader charge is not an oxidation state: in a salt it's usually smaller, and in an alloy it also counts how the atoms share the space.", "Our own script averages the atoms' charges, and gives any maximum of the density on a bond between two like atoms of a non-metal or metalloid to those atoms.", "The values leave out spin–orbit coupling.", "The remaining notes are on the crystal's structure and ground state.", "In our tests on compounds of Rh, Ir, Pd, Pt or Au with oxygen or a halogen, the gap in r²SCAN was typically 30 to 50% narrower than HSE06's, which may itself be too wide."], "structure": {"cell": {"a": 5.213, "c": 10.856}, "sites": [["Pb", "2b", 0, 0, 0], ["Pd", "2c", "1/3", "2/3", 0.25], ["Te", "2d", "2/3", "1/3", 0.25], ["O", "12i", 0.0087, 0.3758, 0.6499]], "relaxed_in": "r²SCAN", "starting_structure": "a calculated one from the Alexandria database"}, "values": {"mean_charges_e": {"Pb": 1.59, "Pd": 1.52, "Te": 3.35, "O": -1.08}, "mean_basin_volumes_Å3": {"Pb": 21.8, "Pd": 11.1, "Te": 8.8, "O": 14.3}}, "ground_state": {"method": "r²SCAN", "program": "our DFT code", "energy_above_hull_meV_per_atom": 0, "magnetic_order": "none"}, "run_times": {"this_property": ["Our DFT code, r²SCAN single point with Bader charges (18 atoms, 196 k-points): 25 s on 4 vCPUs (Intel Xeon)."]}}